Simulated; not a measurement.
{"formula": "Sr13Mg2", "space_group": "P-1", "property": "electric field gradients and quadrupole couplings", "method": {"name": "r²SCAN", "program": "dft", "known_error": "In our tests on 74 crystals, none a known magnet or with a U, 83 quadrupole couplings lay typically 10% from the measured ones, but small ones can be far off, and in four salts with nearly degenerate d orbitals Fe's Mössbauer splittings were mostly 1.6 to 3 times too large."}, "notes": ["The gradients are for atoms at rest. Vzz is the tensor's principal value of largest size. A coupling is the size of eQVzz/h, for the isotope's tabulated quadrupole moment Q (Stone, IAEA, INDC(NDS)-0833, 2021). A site's number counts its element's sites in the structure's order."], "caution": "Some of these results are doubtful; see the notes after them.", "structure": {"cell": {"a": 7.554, "b": 9.936, "c": 11.344, "alpha": 69.35, "beta": 77.67, "gamma": 81.54}, "sites": [["Sr", "1a", 0, 0, 0], ["Sr", "2i", 0.0378, 0.4183, 0.7027], ["Sr", "2i", 0.2141, 0.1759, 0.2357], ["Sr", "2i", 0.2572, 0.5992, 0.937], ["Sr", "2i", 0.2723, 1.0016, 0.6391], ["Sr", "2i", 0.4426, 0.3844, 0.411], ["Sr", "2i", 0.4769, 0.7973, 0.1576], ["Mg", "2i", 0.1402, 0.7781, 0.4653]], "relaxed_in": "r²SCAN", "starting_structure": "a calculated one from the Alexandria database"}, "values": {"sites": {"Sr1": {"Vzz_1e21_V_per_m2": 0.99, "asymmetry": 0.83, "isotope": "87Sr", "quadrupole_coupling_size_MHz": 7.3, "highest_NQR_line_MHz": 1.15}, "Sr2": {"Vzz_1e21_V_per_m2": 1.28, "asymmetry": 0.99, "isotope": "87Sr", "quadrupole_coupling_size_MHz": 9.41, "highest_NQR_line_MHz": 1.44}, "Sr3": {"Vzz_1e21_V_per_m2": 0.79, "asymmetry": 0.89, "isotope": "87Sr", "quadrupole_coupling_size_MHz": 5.79, "highest_NQR_line_MHz": 0.9}, "Sr4": {"Vzz_1e21_V_per_m2": 0.72, "asymmetry": 0.37, "isotope": "87Sr", "quadrupole_coupling_size_MHz": 5.28, "highest_NQR_line_MHz": 0.87}, "Sr5": {"Vzz_1e21_V_per_m2": 2.58, "asymmetry": 0.35, "isotope": "87Sr", "quadrupole_coupling_size_MHz": 19.0, "highest_NQR_line_MHz": 3.14}, "Sr6": {"Vzz_1e21_V_per_m2": -1.74, "asymmetry": 0.45, "isotope": "87Sr", "quadrupole_coupling_size_MHz": 12.8, "highest_NQR_line_MHz": 2.1}, "Sr7": {"Vzz_1e21_V_per_m2": 1.26, "asymmetry": 0.25, "isotope": "87Sr", "quadrupole_coupling_size_MHz": 9.29, "highest_NQR_line_MHz": 1.54}, "Mg": {"Vzz_1e21_V_per_m2": 0.42, "asymmetry": 0.18, "isotope": "25Mg", "quadrupole_coupling_size_MHz": 2.01, "highest_NQR_line_MHz": 0.598}}}, "ground_state": {"method": "r²SCAN", "program": "dft", "energy_above_hull_meV_per_atom": 30, "magnetic_order": "ferromagnetic", "kind_of_order_is_decided_in_this_method": false}, "notes_on_the_results": {"notes": ["At Sr1, Sr2, Sr3, Sr4, Sr5, Sr6 and Sr7, a coarser mesh of k-points may change the gradient by up to a quarter, or by 0.04 × 10²¹ V/m² where it is small.", "The gradients are those of the magnetic state, whose order, uneven filling of the orbitals or slight distortion can give a site a gradient or an asymmetry that the structure's symmetry forbids. Where it makes a site's atoms differ, the largest is given. Vzz runs from +1.15 to +1.28 at Sr2, from −0.67 to +0.79 at Sr3, from +0.69 to +0.72 at Sr4, from +2.11 to +2.58 at Sr5, from −1.74 to −1.59 at Sr6 and from +1.05 to +1.26 at Sr7. An NQR line leaves out the hyperfine field of that order, which would split it.", "Where the asymmetry is near 1, Vzz's sign and axis say little.", "The remaining notes are on the crystal's structure and ground state.", "The magnetic order is undecided, since a rougher run with opposed spins, which are slight within the atomic spheres, ended near or below parallel spins and wasn't followed up. DFT often gives a metal weak moments that the real one lacks, so this one's may not be real.", "A distortion to a lower symmetry shifts atoms by up to 0.02 Å, which is averaged out in the structure that is given."]}, "run_times": {"this_property": ["r²SCAN single point with electric field gradients, with its SCF unconverged (15 atoms, 300 k-points, spin-polarised): 38 min on 16 vCPUs (AMD EPYC).", "r²SCAN single point with electric field gradients (15 atoms, 300 k-points, spin-polarised): 58 min on 32 vCPUs (Intel Xeon).", "r²SCAN single point with electric field gradients (15 atoms, 120 k-points, spin-polarised): 84 min on 16 vCPUs (AMD EPYC).", "Together these used 63 vCPU-hours."]}}